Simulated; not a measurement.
{"formula": "C16H12CdCl2N4O2", "space_group": "C2/c", "property": "relaxed structure and formation energy", "method": {"name": "r²SCAN+rVV10", "program": "dft", "known_error": "On molecular and organic crystals with hydrogen in our tests, none with a Hubbard U, it put 14 formation energies 0.1 eV per atom below their measured enthalpies, and made volumes 5% too small, on average. Its competing phases and elements may have used any of our builds. Put on one zero, their energies agreed within 0.13 meV per atom in nine of ten, but about one magnetic run in fifty ended in another state."}, "notes": ["The hull is built from a list of measured and predicted phases of these elements, in the same method. Most of those were relaxed by a learned potential and then loosely by DFT, which in a few left the potential's cell as it was.", "The formation energy leaves out zero-point energy, which matters with so much hydrogen, and in our tests those of compounds rich in N–H bonds lay 0.06 to 0.19 eV per atom below their measured enthalpies.", "An organic compound can lie far above the hull and still keep, since its bonds change only over high barriers.", "The groups are judged by their atoms' distances, and leave out bonds to metals.", "A label such as C1 counts that element's sites, in the structure's order.", "The formation energy is relative to hcp Cd, graphite, O₂ molecules, N₂ molecules, H₂ molecules and Cl₂ molecules.", "Our list of phases has no other structure of this formula, so none was compared.", "The gap in r²SCAN+rVV10 is typically 20 to 30% too narrow, by our tests."], "structure": {"cell": {"a": 28.455, "b": 3.719, "c": 17.629, "beta": 122.49}, "sites": [["Cd", "4e", 0, 0.092, 0.25], ["C", "8f", 0.0786, 0.0026, 0.139], ["C", "8f", 0.0959, 0.1109, 0.5833], ["C", "8f", 0.1137, 0.0401, 0.7322], ["C", "8f", 0.1306, 0.0381, 0.3738], ["C", "8f", 0.1483, 0.2699, 0.6185], ["C", "8f", 0.1672, 0.191, 0.7677], ["C", "8f", 0.1838, 0.3077, 0.7101], ["C", "8f", 0.2044, 0.2233, 0.8641], ["O", "8f", 0.2483, 0.1442, 0.0968], ["N", "8f", 0.0956, 0.0672, 0.2877], ["N", "8f", 0.1829, 0.0927, 0.9127], ["H", "8f", 0.0384, 0.1286, 0.1121], ["H", "8f", 0.0685, 0.0762, 0.5113], ["H", "8f", 0.1178, 0.1205, 0.4191], ["H", "8f", 0.1612, 0.3649, 0.5743], ["H", "8f", 0.2079, 0.1085, 0.9826], ["H", "8f", 0.2246, 0.4287, 0.7392], ["Cl", "8f", 0.0314, 0.4151, 0.8721]], "relaxed_in": "r²SCAN+rVV10", "before_relaxation": {"source": "a measured one from the Crystallography Open Database", "space_group": "C2/c", "cell": {"a": 28.839, "b": 3.731, "c": 17.846, "beta": 123.26}, "sites": [["Cd", "4e", 0, 0.0828, 0.25], ["C", "8f", 0.078, 0.0043, 0.14], ["C", "8f", 0.0953, 0.0976, 0.5859], ["C", "8f", 0.113, 0.0373, 0.7328], ["C", "8f", 0.1297, 0.0275, 0.3729], ["C", "8f", 0.1477, 0.2473, 0.6212], ["C", "8f", 0.1662, 0.1802, 0.7686], ["C", "8f", 0.183, 0.2898, 0.712], ["C", "8f", 0.2034, 0.2146, 0.8647], ["O", "8f", 0.2494, 0.1597, 0.0967], ["N", "8f", 0.0945, 0.0562, 0.2882], ["N", "8f", 0.1822, 0.0931, 0.9126], ["H", "8f", 0.0428, 0.1017, 0.1151], ["H", "8f", 0.0718, 0.0669, 0.5243], ["H", "8f", 0.118, 0.0955, 0.4102], ["H", "8f", 0.1587, 0.3181, 0.5831], ["H", "8f", 0.206, 0.109, 0.97], ["H", "8f", 0.2179, 0.3906, 0.7359], ["Cl", "8f", 0.0311, 0.4258, 0.8695]]}}, "values": {"formation_energy_eV_per_atom": -0.256, "energy_above_hull_meV_per_atom": 180, "cohesive_energy_eV_per_atom": 5.13, "band_gap_eV": 3.31, "gap_is_direct": false, "least_direct_gap_eV": 3.33, "density_g_per_cm3": 2.01, "volume_Å3_per_atom": 10.63, "magnetic_order": "none", "covalent_groups_of_non_metals_per_formula_unit": {"C8H6N2O": 2}, "dimensions_of_bonding": 1, "is_polar": false, "nearest_neighbours_Å": {"N–H": 1.04, "C–H": 1.08, "C–O": 1.24, "C–N": 1.3, "C–C": 1.38, "Cd–N": 2.43, "Cd–Cl": 2.59}, "neighbours": {"Cd": "2 N at 2.43 Å and 4 Cl (2 at 2.59 and 2 at 2.63 Å) [CdN₂Cl₄ octahedron, angles 85 to 95°]", "C1, C2, C5 and C7": "1 H at 1.08 Å and 2 C at 1.38 to 1.40 Å (C–C–C 120 to 121°)", "C3": "1 N at 1.39 Å and 2 C at 1.40 and 1.42 Å", "C4": "1 H at 1.08 Å and 2 N at 1.30 and 1.35 Å (N–C–N 125°)", "C6": "3 C (1 at 1.40, 1 at 1.42 and 1 at 1.45 Å)", "C8": "1 O at 1.24 Å, 1 N at 1.38 Å and 1 C at 1.45 Å", "O": "1 C at 1.24 Å", "N1": "2 C at 1.30 and 1.39 Å (117° apart) and 1 Cd at 2.43 Å", "N2": "1 H at 1.04 Å and 2 C at 1.35 and 1.38 Å (C–N–C 123°)", "H1, H2, H3, H4 and H6": "1 C at 1.08 Å", "H5": "1 N at 1.04 Å, facing 1 O at 1.70 Å (N–H···O 179°)", "Cl": "2 Cd at 2.59 and 2.63 Å (91° apart)"}, "shortest_distances_of_other_pairs_Å": {"Cd–Cd": 3.72}, "lowest_mixture_of_other_formulas": [{"formula": "C", "share_of_atoms": 0.405}, {"formula": "NH4CH2O2N", "space_group": "Ibam", "share_of_atoms": 0.297, "formation_energy_eV_per_atom": -0.731, "structure_is_from": "the Materials Project"}, {"formula": "Cd(NH3)2Cl2", "space_group": "C2/m", "share_of_atoms": 0.297, "formation_energy_eV_per_atom": -0.738, "structure_is_from": "the Materials Project"}], "energy_above_that_mixture_meV_per_atom": 180}, "measured": ["Measured at 130 K: a = 28.839 Å, b = 3.731 Å, c = 17.846 Å and β = 123.26° (Turgunov and Englert, Acta Crystallographica E, 2010; COD 2227463). The relaxed volume is 2.0% smaller. In the measured cell, the relaxed fractional coordinates put every atom but H within 0.11 Å of its measured place, and every H within 0.27 Å. A measured place of H is often rough, above all where it was found with X-rays, which hardly see H and put it too near the atom that it is bonded to."], "notes_on_the_results": {"notes": ["DFT reaches this structure both by itself and after a learned potential has taken the relaxation's first steps. No distortion of lower symmetry was looked for, except any that an order of spins or orbitals brings, so the crystal may be unstable against one.", "Through its 2 N and 4 Cl, Cd shares edges with 2 Cd. That count leaves out C and O.", "The strongest bonds, judged by their lengths, form chains, and the shortest contact between those is O–H at 1.70 Å. Between atoms other than H it is O–N at 2.75 Å.", "No moments survive from a start with parallel spins.", "The band gap is indirect, from a point near k = (0.67, 0.3, −0.67) to a point near k = (1, 0.47, 0). The least direct gap lies at a point near k = (1, 0.47, 0). Here k is in the reciprocal axes of the conventional cell."]}, "run_times": {"relaxation_and_ground_state": ["The learned potential PET-MAD, first guess at the structure, which DFT may not use (74 atoms): 52 s on 4 vCPUs (AMD EPYC).", "r²SCAN+rVV10 single point, 2 runs (74 atoms, 20 k-points, spin-polarised): 21 to 25 s each on 16 vCPUs (AMD EPYC).", "r²SCAN+rVV10 relaxation, 5 runs (74 atoms): from 14 s (20 k-points, 2 steps) to 49 s (20 k-points, 13 steps) on 16 vCPUs (AMD EPYC), summing to 2.3 min.", "r²SCAN+rVV10 single point with band energies, 2 runs (74 atoms, 20 k-points): 25 s (bands at 43 k-points) and 25 s (bands at 28 k-points) on 16 vCPUs (AMD EPYC).", "Together these used 66 vCPU-minutes."]}}